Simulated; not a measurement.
{"formula": "Ni2PtCu", "space_group": "I4/mmm", "property": "relaxed structure and formation energy", "method": {"name": "r²SCAN", "program": "dft", "known_error": "On magnetic metals in our tests, it missed measured formation enthalpies by 0.08 eV per atom and volumes by 2% on average. Its competing phases and elements may have used any of our builds. Put on one zero, their energies agreed within 0.13 meV per atom in nine of ten, but about one magnetic run in fifty ended in another state."}, "notes": ["A learned potential took the relaxation's first steps, and DFT finished it. No distortion of lower symmetry was looked for, except any that an order of spins or orbitals brings, so the crystal may be unstable against one.", "The values with spin–orbit coupling rest on a further run, with no atom moved and the spins started along c. All the others leave it out.", "The hull is built from a list of measured and predicted phases of these elements, in the same method. Most of those were relaxed by a learned potential and then loosely by DFT, which in a few left the potential's cell as it was.", "In our tests the cohesive energies of 22 transition metals missed by 0.4 eV per atom on average, and a compound carries its elements' errors in proportion.", "The states at the Fermi level are averaged over about 0.1 eV.", "The formation energy is relative to ferromagnetic fcc Ni, fcc Pt and fcc Cu.", "Our list of phases has no other structure of this formula, so none was compared.", "r²SCAN can give a metal moments that are too large, or that the real one lacks, and can choose the wrong order."], "values": {"formation_energy_eV_per_atom": -0.068, "energy_above_hull_meV_per_atom": 44, "cohesive_energy_eV_per_atom": 4.79, "band_gap_eV": 0.0, "states_at_fermi_level_per_eV_per_atom": 0.79, "unenhanced_sommerfeld_coefficient_mJ_per_K2_per_mol_of_atoms": 1.86, "density_g_per_cm3": 12.95, "volume_Å3_per_atom": 12.06, "magnetic_order": "ferromagnetic", "kind_of_order_is_decided_in_this_method": true, "net_moment_μB_per_formula_unit": 1.72, "formation_energy_with_spin_orbit_eV_per_atom": -0.066, "band_gap_with_spin_orbit_eV": 0.0, "states_at_fermi_level_with_spin_orbit_per_eV_per_atom": 0.8, "dimensions_of_bonding": 3, "is_polar": false, "nearest_neighbours_Å": {"Ni–Cu": 2.57, "Ni–Pt": 2.57}, "neighbours": {"Ni": "4 Pt at 2.57 Å, 4 Cu at 2.57 Å and 4 Ni at 2.58 Å [cuboctahedron]", "Pt": "8 Ni at 2.57 Å and 4 Cu at 2.58 Å [cuboctahedron]", "Cu": "8 Ni at 2.57 Å and 4 Pt at 2.58 Å [cuboctahedron]"}, "shortest_distances_of_other_pairs_Å": {"Pt–Pt": 3.65, "Cu–Cu": 3.65}, "lowest_mixture_of_other_formulas": [{"formula": "Ni3Pt", "space_group": "Pm-3m", "share_of_atoms": 0.667, "formation_energy_eV_per_atom": -0.09, "structure_is_from": "the Materials Project"}, {"formula": "PtCu3", "space_group": "Pm-3m", "share_of_atoms": 0.333, "formation_energy_eV_per_atom": -0.158, "structure_is_from": "the Materials Project"}], "energy_above_that_mixture_meV_per_atom": 44}, "structure": {"cell": {"a": 3.651, "c": 7.237}, "sites": [["Ni", "4d", 0, 0.5, 0.25], ["Pt", "2a", 0, 0, 0], ["Cu", "2b", 0, 0, 0.5]], "relaxed_in": "r²SCAN", "before_relaxation": {"source": "a calculated one from the Alexandria database", "space_group": "I4/mmm", "cell": {"a": 3.69, "c": 7.308}, "sites": [["Ni", "4d", 0, 0.5, 0.25], ["Pt", "2a", 0, 0, 0], ["Cu", "2b", 0, 0, 0.5]]}}, "run_times": {"relaxation_and_ground_state": ["The learned potential PET-OMat, first guess at the structure, which DFT may not use (4 atoms): 9 s on 4 vCPUs (AMD EPYC).", "r²SCAN single point, 10 runs: from 6 s (4 atoms, 800 k-points, light settings) to 47 s (8 atoms, 400 k-points, spin-polarised, light settings) on 4 vCPUs (AMD EPYC), summing to 2.9 min.", "r²SCAN single point, 6 runs (spin-polarised): from 11 s (8 atoms, 432 k-points, light settings) to 1.8 min (16 atoms, 1,200 k-points) on 16 vCPUs (AMD EPYC), summing to 3.0 min.", "r²SCAN relaxation (4 atoms, 800 k-points, spin-polarised, 5 steps): 13 s on 4 vCPUs (AMD EPYC).", "r²SCAN relaxation, 5 runs (spin-polarised): from 18 s (4 atoms, 4,500 k-points, 5 steps) to 31 s (16 atoms, 210 k-points, 5 steps) on 16 vCPUs (AMD EPYC), summing to 1.9 min.", "r²SCAN single point (8 atoms, 432 k-points, spin-polarised, light settings): 2.3 min on 4 vCPUs (AMD EPYC).", "r²SCAN single point with band energies (4 atoms, 4,800 k-points, bands at 392 k-points, spin-polarised): 14 s on 16 vCPUs (AMD EPYC).", "r²SCAN single point with density of states (4 atoms, 3,456 k-points, spin-polarised): 11 s on 16 vCPUs (AMD EPYC).", "r²SCAN+SOC single point with density of states (4 atoms, 3,456 k-points): 27 s on 16 vCPUs (AMD EPYC).", "Together these used 1.9 vCPU-hours."]}}